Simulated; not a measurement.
{"formula": "C12H10O2S2", "space_group": "P2_1/c", "property": "refractive index and optical absorption", "method": {"name": "r²SCAN+rVV10 by independent particles, moved to HSE06's gap, without excitons, local fields, phonons or spin–orbit coupling", "program": "dft", "known_error": "In our tests on three crystals of molecules or rare-gas atoms the refractive index was 6 to 9% too high, partly because their relaxed cells are denser than the measured ones."}, "notes": ["Local fields, which are strong in a molecule or a molecular ion, would lower the index most along its bonds, and can halve the birefringence, though they hardly changed a carbonate's.", "The onsets rest on HSE06's gap, which is too narrow in such crystals, and leave out excitons, which lower a real edge and so take back much of that error, or reverse it. In our two tests, that gap lay 0.3 and 0.4 eV above the measured edge of absorption.", "Coordinates of k are in the reciprocal axes of the conventional cell."], "caution": "The crystal's structure or ground state is in some doubt; see the notes after the results.", "structure": {"cell": {"a": 9.324, "b": 4.941, "c": 13.679, "beta": 122.14}, "sites": [["C", "4e", 0.0717, 0.0894, 0.006], ["C", "4e", 0.1532, 0.221, 0.6008], ["C", "4e", 0.2542, 0.5581, 0.2745], ["C", "4e", 0.2741, 0.0299, 0.6154], ["C", "4e", 0.3288, 0.6296, 0.2144], ["C", "4e", 0.3413, -0.004, 0.5386], ["H", "4e", 0.2386, 0.5322, 0.949], ["H", "4e", 0.2731, 0.6464, 0.3527], ["H", "4e", 0.4086, 0.1779, 0.5392], ["H", "4e", 0.4201, 0.7915, 0.2397], ["H", "4e", 0.4276, 0.6765, 0.0671], ["O", "4e", 0.1127, 0.0678, 0.9345], ["S", "4e", 0.1136, 0.1988, 0.7109]], "relaxed_in": "r²SCAN+rVV10", "starting_structure": "a measured one from the Crystallography Open Database"}, "values": {"refractive_index_at_long_wavelengths": 1.91, "electronic_permittivity": 3.66, "refractive_index_at_589_nm": 2.02, "refractive_index_at_589_nm_by_polarisation": {"nearly perpendicular to the bc plane": 1.87, "along b": 2.01, "at 4° from c": 2.17}, "birefringence_at_long_wavelengths": 0.255, "birefringence_at_589_nm": 0.294, "abbe_number": null, "onset_of_direct_absorption_at_1_per_μm_eV": 2.87, "onset_above_band_gap_eV": 0.2, "onset_of_direct_absorption_at_10_per_μm_eV": 3.22, "direct_absorption_at_589_nm_per_μm": 0, "efficiency_of_an_ideal_solar_cell_0.5_μm_thick_by_direct_absorption_percent": 5.9}, "ground_state": {"method": "r²SCAN+rVV10", "program": "dft", "energy_above_hull_meV_per_atom": 209, "magnetic_order": "none"}, "notes_on_the_results": {"notes": ["Every transition is moved up by 0.78 eV, which makes the least direct gap 2.67 eV, as in HSE06. That is also its band gap.", "The transition across r²SCAN+rVV10's least direct gap, at a point near k = (0.29, 0, 0.13), is forbidden or nearly so: its Kane energy 2|p|²/m is under 0.01 eV. The first transition at that point whose mean Kane energy is 1 eV or more lies 2.36 eV higher.", "Some polarisation reaches 1 per μm at 2.83 eV, and at 3.15 eV all of them do, a spread of 0.32 eV. The first polarisation lies along b and the last at 23° from c, 90° apart.", "Up to 10 eV, the mean ε₂, smoothed by 0.1 eV, has 6 peaks, of which the lowest in energy and the most prominent are 4.1 at 3.8 eV, 3.1 at 5.0 eV, 2.9 at 6.9 eV and 2.2 at 8.4 eV.", "The mean index rises by 0.1178 from 656 to 486 nm, for an Abbe number of 8.7, which doesn't count, since the crystal absorbs at or near those wavelengths.", "Sunlight (AM1.5G) offers 4.3 mA/cm² above the band gap of 2.67 eV, of which a film 500 nm thick on a mirror, with no reflection at its front, absorbs 2.7. With only the radiative loss of a perfect absorber with that gap, a film's efficiency would be 5.9%.", "The remaining notes are on the crystal's structure and ground state.", "Its volume ends 9% smaller than in the measured structure from which it began. The calculation leaves out thermal and zero-point expansion.", "In our tests on crystals of molecules, so narrow a gap in r²SCAN+rVV10 was typically 25 to 40% narrower than HSE06's, which may itself be too narrow."]}, "run_times": {"this_property": ["HSE06 single point with band energies (52 atoms, 30 k-points, bands at 8 k-points): 35 s on 32 vCPUs (AMD EPYC).", "r²SCAN+rVV10 single point with independent-particle optics (52 atoms, 36 k-points, 18-point k-mesh for the optics, 210 bands, k·p interpolation between the k-points): 27 s on 16 vCPUs (AMD EPYC).", "r²SCAN+rVV10 single point with independent-particle optics (52 atoms, 36 k-points, 1 k-point for the optics, 68 empty bands): 22 s on 16 vCPUs (AMD EPYC).", "Together these used 32 vCPU-minutes."]}}